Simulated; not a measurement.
{"formula": "FePd2O6", "space_group": "P-31m", "property": "effective masses", "method": {"name": "r²SCAN+rVV10 without spin–orbit coupling or phonons, as the bare bands' conductivity masses, averaged over each edge's carriers at 300 K", "program": "The DFT code and BoltzTraP2 26.3.1", "known_error": "We have no test on magnets or on bands as narrow as its holes', whose masses depend strongly on the functional, and whose real carriers often hop as small polarons."}, "notes": ["A carrier's mass is the harmonic mean over directions.", "The distance to the next band is the least at one k-point, among the states within 0.1 eV of the edge.", "The masses are averaged over magnetic domains.", "The moments are held in their order, which a real crystal may have lost at 300 K. Another order, even of nearly the same energy, can halve or double a heavy mass.", "The remaining notes are on the crystal's structure and ground state.", "Without a U, the gap in r²SCAN+rVV10 of a compound with moments on an open d shell can be several times too narrow.", "r²SCAN+rVV10 can choose the wrong magnetic order, or give one to a crystal that really has none."], "caution": "Some of these results are doubtful; see the notes after them.", "values": {"electron_mass_mₑ": 1.4, "electron_masses_by_direction_mₑ": {"in the ab plane": 1.4, "along c": 1.5}, "electron_density_of_states_mass_mₑ": 2.9, "effective_density_of_conduction_states_at_300_K_per_cm3": 1.2e+20, "distance_to_the_next_conduction_band_of_its_spin_eV": 0.28, "hole_mass_mₑ": 4.0, "hole_masses_by_direction_mₑ": {"in the ab plane": 3.9, "along c": 4.2}, "hole_density_of_states_mass_mₑ": 4.5, "effective_density_of_valence_states_at_300_K_per_cm3": 2.4e+20, "distance_to_the_next_valence_band_of_its_spin_eV": 0.57}, "structure": {"cell": {"a": 5.211, "c": 4.246}, "sites": [["Fe", "1a", 0, 0, 0], ["Pd", "2c", "1/3", "2/3", 0], ["O", "6k", 0.3254, 0, 0.2256]], "relaxed_in": "r²SCAN+rVV10", "starting_structure": "a calculated one from the Alexandria database"}, "ground_state": {"method": "r²SCAN+rVV10", "program": "dft", "energy_above_hull_meV_per_atom": 122, "magnetic_order": "antiferromagnetic"}, "notes_on_the_results": {"notes": ["The gap of these bands, 0.23 eV, is well under HSE06's, 1.32, but HSE06 can overstate the gaps of such compounds, so either may be the nearer.", "The real crystal may be a metal, without these band edges.", "The magnetic cell is twice as large as the crystal's primitive cell. That folds the bands, so the next band can be the same one, brought from another wavevector.", "The remaining notes are on the crystal's structure and ground state.", "In its magnetic order, a distortion strains the crystal by up to 1.8% and shifts atoms by up to 0.07 Å, which is averaged out in the structure that is given."]}, "run_times": {"this_property": ["r²SCAN+rVV10 single point with band energies, 6 runs (18 atoms, 768 k-points, spin-polarised): from 33 s (bands at 1 k-point) to 73 s (bands at 256 k-points) on 16 vCPUs (AMD EPYC), summing to 5.4 min.", "BoltzTraP2, band interpolation and Boltzmann transport (18 atoms, 6 bands, 586 irreducible k-points): 8 s on 4 vCPUs (AMD EPYC).", "Together these used 87 vCPU-minutes."]}}